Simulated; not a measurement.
{"formula": "Bi2GeS4", "space_group": "Pnma", "property": "orbital make-up of the electronic states", "method": {"name": "r²SCAN+rVV10, with Löwdin's projections of the states", "program": "our DFT code", "known_error": "In our tests on 61 crystals, our DFT code and VASP agreed within 0.05 eV on a centre and 1 point on a share nine times in ten, but another choice of orbitals often changes a share by 10 to 60% of itself, and typically moves a centre by 0.1 eV, or by 0.3 for an early metal's d and 0.7 for a metal's p."}, "notes": ["Our DFT code projects the states on free atoms' orbitals, made orthogonal by Löwdin's method, and our own script averages over energy, so counts and shares are approximate.", "A shell's centre is the mean energy of the middle 80% of its filled states, over all its element's atoms, and its marks are the means around their 10% and 90% points. Its count includes its share of the bonds, so a formally empty shell has one too.", "Energies are from the valence-band top, and states are counted down to −17 eV. A shell may have gaps between its marks, so its centre is a mean and needn't be a level. Weight in a distant band can pull a mark far out, and the centre too.", "The shares of the highest filled and the lowest empty state are means over any states that are degenerate with them. Those within 0.3 eV can differ, since a flatter band nearby can outweigh that state.", "The rest of the states lies in shells that aren't named, such as most elements' outer s, or in no orbital, as between the atoms.", "These states are calculated without spin–orbit coupling, which would split Bi 6p.", "The remaining notes are on the crystal's structure and ground state.", "Without spin–orbit coupling, the gap in r²SCAN+rVV10 of a compound of Pb, Bi or Po can be far wider than the real one, as it is in PbTe and Bi₂Te₃.", "With spin–orbit coupling a gap in r²SCAN+rVV10 is usually too narrow, so it needn't be nearer the real one than the gap without."], "caution": "The crystal's structure or ground state is in some doubt; see the notes after the results.", "structure": {"cell": {"a": 11.921, "b": 3.934, "c": 14.656}, "sites": [["Bi", "4c", 0.0642, 0.25, 0.1026], ["Bi", "4c", 0.0893, 0.25, 0.5978], ["Ge", "4c", 0.2247, 0.25, 0.8226], ["S", "4c", 0.0309, 0.25, 0.7844], ["S", "4c", 0.0602, 0.25, 0.408], ["S", "4c", 0.2569, 0.25, 0.2104], ["S", "4c", 0.3509, 0.25, 0.4867]], "relaxed_in": "r²SCAN+rVV10", "starting_structure": "a guess, made by putting other elements into another crystal's structure, and relaxing or resizing it with learned potentials"}, "values": {"filled_shells": {"Bi 6s": {"electrons_per_atom": 2.0, "centre_eV": -10.16, "lower_mark_eV": -13.9, "upper_mark_eV": -3.1}, "Bi 6p": {"electrons_per_atom": 2.2, "centre_eV": null, "lower_mark_eV": null, "upper_mark_eV": -1.9}, "Ge 4s": {"electrons_per_atom": 1.9, "centre_eV": -6.31, "lower_mark_eV": -11.2, "upper_mark_eV": -0.8}, "Ge 4p": {"electrons_per_atom": 1.8, "centre_eV": null, "lower_mark_eV": null, "upper_mark_eV": -1.0}, "S 3p": {"electrons_per_atom": 4.6, "centre_eV": -2.54, "lower_mark_eV": -5.7, "upper_mark_eV": -0.7}}, "shares_within_0.3_eV_of_the_valence_band_top_percent": {"S 3p": 77, "Bi 6s": 10, "Ge 4s": 6, "Ge 4p": 2, "Bi 6p": 2, "the rest": 2}, "shares_within_0.3_eV_of_the_conduction_band_bottom_percent": {"Bi 6p": 54, "S 3p": 13, "Ge 4p": 13, "Bi 6s": 1, "the rest": 18}, "shares_of_the_highest_filled_state_percent": {"S 3p": 69, "Ge 4s": 16, "Bi 6s": 6, "Ge 4p": 5, "Bi 6p": 1, "the rest": 2}, "shares_of_the_lowest_empty_state_percent": {"Bi 6p": 61, "Ge 4p": 11, "S 3p": 7, "Bi 6s": 1, "the rest": 20}}, "ground_state": {"method": "r²SCAN+rVV10", "program": "our DFT code", "energy_above_hull_meV_per_atom": 60, "magnetic_order": "none"}, "notes_on_the_results": {"notes": ["Part of Bi 6p lies far down, among the s bands, which pull its lower mark down to −12.4 eV, and can pull its centre too, which comes out at −4.48 eV, so neither is given as a value.", "Part of Ge 4p lies far down, among the s bands, which pull its lower mark down to −12.8 eV, and can pull its centre too, which comes out at −4.02 eV, so neither is given as a value.", "The remaining notes are on the crystal's structure and ground state.", "The ground state's band edges weren't searched for again with spin–orbit coupling, so its gap with that may be too wide."]}, "run_times": {"this_property": ["Our DFT code, r²SCAN+rVV10 single point with density of states (28 atoms, 63 k-points, 280-point k-mesh for the density of states): 76 s on 16 vCPUs (AMD EPYC)."]}}